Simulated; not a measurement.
{"subject": "Segregation of Ti in place of W to the coincidence interface of tetragonal WSi2(110) with Ta-terminated WC-type TaN(0001)", "series": ["Guests in place of W at the coincidence interface of tetragonal WSi2(110) with Ta-terminated WC-type TaN(0001), in which the guest changes", "Ti in place of W at the interfaces of WSi2 (C11b), in which the other material or the faces that meet changes"], "method": "Plane-wave PAW r²SCAN, at a cutoff of 510 eV, with no spin–orbit coupling, zero-point energy or entropy. The periodic cell has 135 sites and one guest for every 0.71 nm² of the interface, 9.0 Å from its images. Its size is fixed, and its second interface, whose atoms are held, is 13.7 Å away across the WSi2. The learned potential PET-MAD proposed forms at the interface from 45 starts. r²SCAN relaxed 8 of those forms, mostly the likeliest to be lowest. The perfect crystal, in a cell of 81 sites, was searched likewise. Throughout, the perfect crystal included, the guest replaces one W atom. It may prefer another sort of site, which isn't compared here. A guest beside a vacancy wasn't tried, and a large one may lie lower there. Nor was it tried on the sites of the TaN or inside that, where it may lie lower. Relaxations ran to 0.015 eV/Å, looser than the program's default, on 6 k-points with a Gaussian smearing of 0.25 eV. Each energy is a single point on 34 k-points, at a smearing of 0.15 eV, with a search for lower electronic states, extrapolated to no smearing. In those the program solves a few k-points and interpolates to the rest, which isn't its default, and the search's trials take a coarser mesh. The other cells' meshes are about as dense. The other methods are such single points on r²SCAN's lowest structures, scaled to their own volume of WSi2: PBEsol (480 eV, lengths × 0.9988) and RPBE (480 eV, lengths × 1.011). Neighbours are an element's atoms up to 1.25 times as far as its nearest. A segregation energy is a form's energy less that of the guest's lowest form in the perfect crystal, so a negative one means that the interface binds it. The perfect crystal's lowest form was also relaxed in r²SCAN in a cell of 432 sites. That changes its lowest energy by -0.06 eV in r²SCAN, -0.05 eV in PBEsol and -0.04 eV in RPBE, and the segregation energies count from there. Whether the guest would dissolve or precipitate isn't tested.", "known_errors": "In our tests on 6 cases at interfaces, twice the area moved the lowest segregation energy by 0.04 eV on average (8% of the mean size, and at most 0.11 eV), and the change in the work of separation by 0.07 eV on average (8% of the mean size, and at most 0.18 eV). Harder searches on other potentials found a form over 0.05 eV lower, in the bulk or at the interface, in none of 20 random cases, and on the faces in 4 of 20. None of those tests had a compound wire or SiO2. In MoSi2 and WSi2 a defect's energy can converge slowly with the cell's size. So a weak binding's sign may differ at a lower coverage. ", "lab_check": "Too few measurements could be compared to pass or fail our segregation energies at interfaces. Against the only one, a loosely measured enthalpy at Al's interface with Al₂O₃, r²SCAN bound the guest too weakly, by 57% of the measured size.", "clean_interface": {"method": "r²SCAN", "surface_cells_of_wire_and_partner": [4, 9], "angle_between_their_shortest_lattice_vectors_deg": 0.2, "wire_strain_percent": 0, "partner_principal_strains_percent": [3.1, 2.3], "wire_thickness_A": 13.7, "partner_thickness_A": 11.0, "wire_atoms_in_a_full_layer": 12, "wire_atoms_added_at_the_interface": 0, "wires_outer_layers": [{"atoms": 12, "spacing_from_the_partners_first_layer_A": 2.37}], "pairs_across_the_interface": {"Si-N": {"shortest_A": 3.71}, "Si-Ta": {"shortest_A": 2.53, "within_3.37_A": {"pairs_per_nm2": 26.8, "mean_A": 2.85}}, "W-N": {"shortest_A": 3.86}, "W-Ta": {"shortest_A": 2.58, "within_3.98_A": {"pairs_per_nm2": 24.0, "mean_A": 3.27}}}, "work_of_separation_J_m2": 4.76, "work_of_parting_one_layer_within_the_wire_J_m2": 4.04, "found_by": "learned potentials' searches over translations and the number of the wire's formula units, with the lowest forms relaxed in r²SCAN. The orientation and termination were chosen, and the interface was kept sharp."}, "in_the_perfect_crystal": [{"form": "in place of W", "r²SCAN": {"site_without_the_guest": {"neighbours": "10 Si at a mean 2.61 Å and 4 W at a mean 3.21 Å", "Voronoi_volume_A3": 13.4}, "guest_to_neighbours_A": {"Si": [2.58, 2.58, 2.6, 2.6, 2.6, 2.6, 2.6, 2.6, 2.6, 2.6], "W": [3.23, 3.23, 3.23, 3.23]}, "guest_Voronoi_volume_A3": 13.2, "largest_move_of_the_host_A": 0.03, "guest_Bader_charge_e": 1.19, "guest_Hirshfeld_moment_muB": 0.0}, "PBEsol": {"guest_Hirshfeld_moment_muB": 0.0}, "RPBE": {"guest_Hirshfeld_moment_muB": 0.0}}], "at_the_interface": [{"form": "in place of W, 1.2 Å from the plane (the roomiest site)", "such_places_per_nm2": 1.41, "r²SCAN": {"site_without_the_guest": {"neighbours": "8 Si at a mean 2.63 Å, 1 Ta at a mean 2.58 Å and 2 W at a mean 3.19 Å", "Voronoi_volume_A3": 14.4}, "guest_to_neighbours_A": {"Si": [2.56, 2.59, 2.61, 2.63, 2.65, 2.65, 2.7, 2.74], "Ta": [2.56], "W": [3.21, 3.26]}, "guest_Voronoi_volume_A3": 14.6, "largest_move_of_the_host_A": 0.23, "guest_Bader_charge_e": 1.09, "guest_Hirshfeld_moment_muB": 0.0, "segregation_energy_eV": -0.19}, "PBEsol": {"guest_Hirshfeld_moment_muB": 0.0}, "RPBE": {"guest_Hirshfeld_moment_muB": 0.0}}, {"form": "in place of W, 1.2 Å from the plane", "such_places_per_nm2": 1.41, "r²SCAN": {"site_without_the_guest": {"neighbours": "8 Si at a mean 2.62 Å, 3 Ta at a mean 3.01 Å and 2 W at a mean 3.21 Å", "Voronoi_volume_A3": 14.3}, "guest_to_neighbours_A": {"Si": [2.56, 2.56, 2.59, 2.59, 2.6, 2.62, 2.64, 2.71], "Ta": [2.78, 2.85, 3.3], "W": [3.2, 3.27]}, "guest_Voronoi_volume_A3": 14.2, "largest_move_of_the_host_A": 0.04, "guest_Bader_charge_e": 1.15, "guest_Hirshfeld_moment_muB": 0.0, "segregation_energy_eV": -0.16}}, {"form": "in place of W, 3.5 Å from the plane (the tightest site)", "such_places_per_nm2": 1.41, "r²SCAN": {"site_without_the_guest": {"neighbours": "10 Si at a mean 2.60 Å and 4 W at a mean 3.21 Å", "Voronoi_volume_A3": 13.3}, "guest_to_neighbours_A": {"Si": [2.43, 2.56, 2.58, 2.59, 2.6, 2.61, 2.61, 2.61, 2.62, 2.65], "W": [3.2, 3.21, 3.21, 3.24]}, "guest_Voronoi_volume_A3": 13.0, "largest_move_of_the_host_A": 0.05, "guest_Bader_charge_e": 1.18, "guest_Hirshfeld_moment_muB": 0.0, "segregation_energy_eV": -0.13}}, {"form": "in place of W, 3.5 Å from the plane", "such_places_per_nm2": 1.41, "r²SCAN": {"site_without_the_guest": {"neighbours": "10 Si at a mean 2.63 Å and 4 W at a mean 3.22 Å", "Voronoi_volume_A3": 13.7}, "guest_to_neighbours_A": {"Si": [2.57, 2.58, 2.59, 2.6, 2.6, 2.6, 2.64, 2.65, 2.66, 2.75], "W": [3.16, 3.24, 3.25, 3.28]}, "guest_Voronoi_volume_A3": 13.6, "largest_move_of_the_host_A": 0.05, "guest_Bader_charge_e": 1.22, "guest_Hirshfeld_moment_muB": 0.0, "segregation_energy_eV": -0.12}}, {"form": "in place of W, 1.2 Å from the plane", "such_places_per_nm2": 1.41, "r²SCAN": {"site_without_the_guest": {"neighbours": "8 Si at a mean 2.61 Å, 2 Ta at a mean 2.86 Å and 2 W at a mean 3.21 Å", "Voronoi_volume_A3": 14.3}, "guest_to_neighbours_A": {"Si": [2.58, 2.58, 2.59, 2.59, 2.59, 2.61, 2.63, 2.67], "Ta": [2.72, 2.92], "W": [3.22, 3.27]}, "guest_Voronoi_volume_A3": 14.2, "largest_move_of_the_host_A": 0.04, "guest_Bader_charge_e": 1.14, "guest_Hirshfeld_moment_muB": 0.0, "segregation_energy_eV": -0.1}}, {"form": "in place of W, 3.5 Å from the plane", "such_places_per_nm2": 1.41, "r²SCAN": {"site_without_the_guest": {"neighbours": "10 Si at a mean 2.61 Å and 4 W at a mean 3.21 Å", "Voronoi_volume_A3": 13.4}, "guest_to_neighbours_A": {"Si": [2.44, 2.57, 2.59, 2.59, 2.59, 2.61, 2.61, 2.62, 2.62, 2.69], "W": [3.18, 3.21, 3.23, 3.24]}, "guest_Voronoi_volume_A3": 13.1, "largest_move_of_the_host_A": 0.04, "guest_Bader_charge_e": 1.18, "guest_Hirshfeld_moment_muB": 0.0, "segregation_energy_eV": -0.1}}], "lowest_form": {"segregation_energy_eV": {"r²SCAN": -0.19, "PBEsol": -0.1, "RPBE": -0.07}, "agreement": "The methods agree on the sign. In r²SCAN, PBEsol and RPBE the interface binds the guest. They span 0.12 eV, or 63% of the largest."}, "cohesion": {"method": "The cell is parted between its two materials by 13 Å of vacuum, with a dipole correction, and relaxed. The change in the work of separation is the guest's energy on the faces less that in its lowest form at the interface (Rice and Wang's measure), so a positive one strengthens it and a negative one embrittles it. This is ideal brittle parting, with no plasticity, and it matters only as far as the guest gathers there. r²SCAN relaxed 4 of the potential's forms on the faces. The two materials stay joined at the cell's second interface.", "lab_check": "This sort missed its lab check, of the sign of a guest's effect on adhesion. With the guest in the lowest form that counted on either face, r²SCAN (in some cases r²SCAN+rVV10) had the right sign in 12 of 13 cases where it lowers a measured adhesion, and in 6 of 11 where it raises one (3 of 11 before we found values on oxides' faces unsound, and stopped counting them). With the guest kept on the wire's face those were 9 of 13 and 9 of 11. Most of the measurements are loose, and a bare face can be far more reactive than a real one.", "doubts": ["Some of these results are doubtful; see the notes after them."], "with_the_guest_on_the_face_of_the_wire": {"form": "in place of W, in the outermost plane of the face of WSi2", "r²SCAN": {"site_without_the_guest": {"neighbours": "8 Si at a mean 2.58 Å and 2 W at a mean 3.15 Å"}, "guest_to_neighbours_A": {"Si": [2.65, 2.65, 2.66, 2.66, 2.66, 2.67, 2.67, 2.67], "W": [3.29, 3.29]}, "largest_move_of_the_host_A": 0.1, "guest_Bader_charge_e": 1.24, "guest_Hirshfeld_moment_muB": 0.0, "change_in_work_function_eV": -0.22, "segregation_energy_eV": -0.66}, "PBEsol": {"guest_Hirshfeld_moment_muB": 0.0}, "RPBE": {"guest_Hirshfeld_moment_muB": 0.0}, "change_in_work_of_separation_eV_per_guest": {"r²SCAN": -0.47, "PBEsol": -0.44, "RPBE": -0.46}, "at_this_coverage": {"r²SCAN": {"J_m2": -0.11, "percent_of_the_clean_work": -2.2}}, "agreement": "The methods agree on the sign. In r²SCAN, PBEsol and RPBE it lowers the work of separation of the interface. They span 0.03 eV, or 6% of the largest."}, "with_the_guest_on_the_face_of_the_other_material": {"form": "2.0 Å beyond the outermost plane of the face of TaN, with one W site left empty on the other face", "r²SCAN": {"site_without_the_guest": {"neighbours": "8 Si at a mean 2.58 Å and 2 W at a mean 3.15 Å"}, "guest_to_neighbours_A": {"Ta": [2.71, 2.71, 2.72]}, "largest_move_of_the_host_A": 0.24, "guest_Bader_charge_e": 0.44, "guest_Hirshfeld_moment_muB": 1.69, "change_in_work_function_eV": -1.32, "segregation_energy_eV": 0.9}, "PBEsol": {"guest_Hirshfeld_moment_muB": 1.54}, "RPBE": {"guest_Hirshfeld_moment_muB": 1.58}, "change_in_work_of_separation_eV_per_guest": {"r²SCAN": 1.08, "PBEsol": 1.69, "RPBE": 1.19}, "at_this_coverage": {"r²SCAN": {"J_m2": 0.24, "percent_of_the_clean_work": 5.1}}, "agreement": "The methods agree on the sign. In r²SCAN, PBEsol and RPBE it raises the work of this parting, which isn't the easiest. They span 0.61 eV, or 36% of the largest."}, "notes_on_the_results": {"doubts": ["In r²SCAN, on the faces, the cell without the guest is magnetic, which may be an artefact.", "The clean WSi2 parts more easily within itself, so this isn't where the joint would break, and its own atoms may also gain by staying on the other face."]}}, "structure": {"about": "The lowest form at the interface, relaxed in r²SCAN, in Å, from the guest outwards. The interface is normal to z.", "cell": [[9.029, 0.0, 0.0], [4.46, 7.851, 0.0], [-0.123, 0.212, 24.719]], "atoms": "Ti 0.00 0.00 0.00; Si 1.11 0.59 -2.23; Ta -0.02 -0.30 2.54; Si -1.11 -0.69 -2.24; Si 2.30 1.23 0.03; Si -0.06 2.62 0.04; Si -2.32 1.28 0.04; Si -2.24 -1.42 0.03; Si 2.28 -1.45 0.04; Si 0.04 -2.74 0.07; W -1.15 1.91 -2.31; W 1.14 -2.02 -2.30; Ta 1.38 2.35 2.30; Ta -1.48 2.35 2.33; Ta 2.92 -0.25 2.32; Ta -3.00 -0.22 2.32; Ta -1.52 -2.81 2.35; Ta 1.53 -2.82 2.35; Si 1.11 3.21 -2.31; Si -3.39 0.59 -2.31; N 1.49 0.64 3.83; Si 3.39 -0.71 -2.31; N -1.55 0.63 3.82; Si -1.11 -3.32 -2.30; N -0.01 -2.05 3.85; W 2.25 3.84 -0.06; W -2.31 3.84 -0.10; W 3.36 1.90 -2.34; W -4.52 -0.09 -0.07; W -3.36 -2.01 -2.34; W 0.00 -0.04 -4.59; N -0.04 3.24 3.78; Si 4.51 2.56 -0.28; N 3.01 -1.98 3.78; N -3.02 -1.99 3.78; Si -0.03 2.57 -4.58; Ta -0.03 -0.27 5.25; Si -2.25 1.27 -4.58; Si 2.25 1.27 -4.59; Si 2.25 -1.34 -4.57; Si -4.53 -2.70 -0.28; Si 0.03 -2.64 -4.57; Si -2.24 -1.34 -4.59; Ta 4.45 2.38 2.23; Ta -4.49 -2.84 2.23; N 2.95 3.24 3.74; N 4.48 0.62 3.73; Ta 1.46 2.36 5.20; Ta -1.55 2.36 5.19; Ta 2.99 -0.26 5.20; Ta -3.04 -0.26 5.20; Ta 1.50 -2.89 5.20; Ta -1.52 -2.89 5.21; W 4.52 -0.04 -4.59; W -2.23 -3.96 -4.59; W 2.28 -3.96 -4.60; N -1.55 0.60 6.64; N 1.48 0.60 6.65; Si 5.63 3.22 -2.37; Si 4.48 2.57 -4.60; Si -4.48 -2.64 -4.60; N -0.02 -2.03 6.66; Si -5.64 -3.34 -2.37; Si 1.11 0.63 -6.86; Si -1.11 -0.66 -6.86; Ta 4.47 2.36 5.16; W 1.15 -1.98 -6.85; W -1.14 1.95 -6.86; N -0.05 3.22 6.62; Ta -4.52 -2.87 5.18; N 3.00 -2.01 6.63; N -3.03 -2.02 6.64; Si 1.11 3.26 -6.85; Si -3.39 0.64 -6.85; Si -1.12 -3.29 -6.85; Si 3.41 -0.66 -6.85; N 5.98 3.24 3.75; W -3.37 -1.98 -6.86; W 3.38 1.95 -6.87; N 2.95 3.22 6.63; N 4.48 0.60 6.62; Ta -0.03 -0.29 8.09; Ta -1.56 2.34 8.03; Ta 1.45 2.34 8.08; Ta 2.99 -0.29 8.08; Ta -3.04 -0.28 8.06; Ta 1.49 -2.90 8.05; Ta -1.52 -2.90 8.09; W 0.01 -0.01 -9.12; Si 0.05 -2.61 -9.08; Si 2.25 -1.32 -9.08; N 5.96 3.22 6.61; Si 5.64 3.25 -6.88; Ta 4.46 2.34 8.03; Si -5.63 -3.30 -6.88; Si -2.25 -1.30 -9.14; Si 2.25 1.32 -9.15; Si -0.01 2.62 -9.15; Si -2.24 1.32 -9.18; N -1.54 0.59 9.47; N 1.48 0.58 9.49; Ta -4.53 -2.90 8.06; N -0.02 -2.04 9.51; N -0.07 3.18 9.47; N 3.01 -2.04 9.48; W -2.23 -3.92 -9.12; W 4.53 0.02 -9.13; N -3.04 -2.04 9.52; W 2.30 -3.93 -9.14; N 2.94 3.18 9.51; N 4.48 0.56 9.47; Si -4.49 -2.61 -9.15; Si 4.51 2.62 -9.16; Ta 0.00 -0.22 10.94; Ta -1.68 2.39 10.83; Ta 1.41 2.24 10.97; Ta -2.99 -0.33 10.92; Ta 1.52 -2.89 10.89; Ta 3.03 -0.29 11.02; Ta -1.51 -2.95 11.02; Si -1.14 -0.68 -11.47; N 5.91 3.22 9.40; Si 1.19 0.60 -11.49; W -1.01 1.93 -11.38; W 1.11 -1.95 -11.37; Si 3.37 -0.66 -11.18; Si -1.05 -3.26 -11.19; Ta 4.45 2.29 10.86; Si 1.15 3.38 -11.48; W -3.41 -1.92 -11.39; Si -3.42 0.74 -11.53; W 3.37 2.02 -11.40; Ta -4.52 -2.97 10.94; Si -5.70 -3.22 -11.50; Si 5.68 3.26 -11.63"}, "run_times": ["relaxations with the learned potential PET-MAD, which propose the guest's sites, 3 runs (81 to 135 atoms): 69 to 249 s each on 16 vCPUs (AMD EPYC, Intel Xeon).", "r²SCAN relaxation, 13 runs (81 to 135 atoms): 35 to 1,216 s each on 8 vCPUs (AMD EPYC, AMD EPYC 9755, Intel Xeon).", "r²SCAN single point, with a search for lower electronic states, in the DFT code, 4 runs (81 atoms): 239 to 464 s each on 8 vCPUs (AMD EPYC).", "PBEsol stresses of the perfect crystal, for its lattice, in the DFT code (3 atoms): 22 s on 16 vCPUs (AMD EPYC).", "PBEsol single point, with a search for lower electronic states, in the DFT code, 4 runs (81 atoms): 87 to 263 s each on 8 vCPUs (AMD EPYC, Intel Xeon).", "RPBE stresses of the perfect crystal, for its lattice, in the DFT code (3 atoms): 25 s on 16 vCPUs (AMD EPYC).", "RPBE single point, with a search for lower electronic states, in the DFT code, 4 runs (81 atoms): 119 to 534 s each on 8 vCPUs (AMD EPYC, Intel Xeon).", "r²SCAN single point, with a search for lower electronic states, in the DFT code (135 atoms): 793 s on 16 vCPUs (AMD EPYC).", "r²SCAN single point, with a search for lower electronic states, in the DFT code, 11 runs (135 to 432 atoms): 45 to 178 s each on one H100.", "PBEsol single point, with a search for lower electronic states, in the DFT code, 5 runs (135 to 432 atoms): 25 to 66 s each on one H100.", "PBEsol single point, with a search for lower electronic states, in the DFT code, 2 runs (135 atoms): 25 to 65 s each on one H200.", "RPBE single point, with a search for lower electronic states, in the DFT code, 5 runs (135 to 432 atoms): 29 to 69 s each on one H100.", "RPBE single point, with a search for lower electronic states, in the DFT code, 2 runs (135 atoms): 36 to 62 s each on one H200.", "r²SCAN relaxation, in which at least one calculation stopped for want of memory, 6 runs: 743 to 1,688 s each on 8 vCPUs (AMD EPYC, AMD EPYC 9755, Intel Xeon 6975P-C).", "r²SCAN relaxation (135 atoms): 15 s on one H200.", "r²SCAN relaxation, 7 runs (135 to 432 atoms): 17 to 58 s each on one H100.", "r²SCAN single point, with a search for lower electronic states, in the DFT code (135 atoms): 140 s on one H200."]}